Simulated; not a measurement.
{"formula": "Pb5Cu2(CO3)(SO4)3(OH)6", "space_group": "Pmn2_1", "property": "magnetic ground state among collinear orders", "method": {"name": "r²SCAN+U+rVV10 (U = 3 eV on Cu)", "program": "dft", "known_error": "It can choose the wrong order, or give one to a crystal that really has none, and on three antiferromagnets of divalent Cu in our tests, r²SCAN with a U made the strongest coupling 1.3 to 1.9 times the measured one. Its competing phases and elements may have used any of our builds. Put on one zero, their energies agreed within 0.13 meV per atom in nine of ten, but about one magnetic run in fifty ended in another state."}, "notes": ["The moments are spins alone, and a site's is that within a sphere whose radius is about 0.4 of its atom's shortest bond.", "The values with spin–orbit coupling rest on a further run, with no atom moved and the spins started along c. All the others leave it out.", "In our tests on ten oxides and oxychlorides of divalent Cu, the gap in r²SCAN with a U missed measured ones by 0.4 eV on average, and was from 1.0 too narrow to 0.4 too wide.", "Where Cu is beyond divalent, the gap and the moments can be false: r²SCAN with a U gave both to LaCuO₃, whose films are paramagnetic metals (Wang et al., arXiv:2504.07369, 2025)."], "caution": "Some of these results are doubtful; see the notes after them.", "structure": {"cell": {"a": 20.011, "b": 7.049, "c": 6.536}, "sites": [["Pb", "2a", 0, 0.0963, 0], ["Pb", "4b", 0.0991, 0.4133, 0.4648], ["Pb", "4b", 0.1628, 0.891, 0.4275], ["Cu", "4b", 0.2491, 0.4897, 0.2015], ["H", "4b", 0.1324, 0.6301, 0.1182], ["H", "4b", 0.1371, 0.6683, 0.7849], ["H", "4b", 0.251, 0.2426, 0.4665], ["C", "2a", 0, 0.845, 0.4196], ["S", "2a", 0, 0.5706, 0.9653], ["S", "4b", 0.1629, 0.1244, 0.9544], ["O", "2a", 0, 0.0177, 0.3557], ["O", "2a", 0, 0.4426, 0.1499], ["O", "2a", 0, 0.4424, 0.7842], ["O", "4b", 0.0551, 0.757, 0.4535], ["O", "4b", 0.0599, 0.6939, 0.9667], ["O", "4b", 0.1156, 0.1825, 0.1201], ["O", "4b", 0.1241, 0.1043, 0.763], ["O", "4b", 0.1607, 0.6038, 0.2365], ["O", "4b", 0.1637, 0.6328, 0.6662], ["O", "4b", 0.1942, 0.9431, 1.0142], ["O", "4b", 0.2158, 0.2699, 0.9318], ["O", "4b", 0.2258, 0.3604, 0.4574]], "relaxed_in": "r²SCAN+U+rVV10 (U = 3 eV on Cu)", "starting_structure": "a measured one from the Crystallography Open Database"}, "values": {"magnetic_order": "antiferromagnetic", "kind_of_order_is_decided_in_this_method": true, "net_moment_μB_per_formula_unit": 0.0, "site_moments_μB": {"Cu": [0.73, -0.73]}, "with_spin_orbit": {"sizes_of_spin_moments_μB": {"Cu": 0.73}}, "without_it_on_the_same_k_points": {"sizes_of_spin_moments_μB": {"Cu": 0.73}}, "list_of_orders": [{"order": "spins opposed in all of the Cu–Cu pairs at 3.27 Å, all at 7.05 Å and all at 9.97 Å", "energy_meV_per_magnetic_atom": -2.1}, {"order": "spins opposed in all of the Cu–Cu pairs at 3.27 Å, all at 7.05 Å and none at 9.97 Å", "energy_meV_per_magnetic_atom": -2.0}, {"order": "the ground state's order (spins opposed in all of the Cu–Cu pairs at 3.27 Å, none at 7.05 Å and all at 9.97 Å)", "energy_meV_per_magnetic_atom": -2.0}, {"order": "spins opposed in all of the Cu–Cu pairs at 3.27 Å, none at 7.05 Å and none at 9.97 Å", "energy_meV_per_magnetic_atom": -2.0}, {"order": "parallel spins", "energy_meV_per_magnetic_atom": 0}]}, "ground_state": {"method": "r²SCAN+U+rVV10", "program": "dft", "energy_above_hull_meV_per_atom": 0}, "notes_on_the_results": {"notes": ["By their coarse meshes of k-points, the list's energies can be several meV off.", "Spins are opposed in all of the Cu–Cu pairs at 3.27 Å. The spins form alternating (101) layers, 3.1 Å apart.", "This is the lowest state found from 14 collinear starts. The list's distances and energies, per Cu, are from rougher runs with fewer k-points, on the structure relaxed from parallel spins. With the two compared states relaxed and with the full k-points, this state lies 2.2 meV per Cu below parallel spins. In rougher runs, whose k-points may differ, another magnetic order lies only 1.0 meV per Cu above the one that is given, and has a gap in r²SCAN+U+rVV10 that is about 0.3 eV narrower. The list leaves out further states, from −1.0 up.", "The electrons with a U may settle in several states, and this is the lowest that a search found in this cell."]}}